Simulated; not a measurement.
{"material": "amorphous SiO₂/largely crystalline HfO₂ with an oxide layer of 50% Ba and 50% P", "family": "dipole layers between amorphous silica and largely crystalline hafnia", "design": {"dopant": "P", "codopant": "Ba", "share": 50}, "added_cations_1e14_per_cm2": {"Ba": 3.63, "P": 3.63}, "method": "Learned potentials made this structure. NEP89 quenched the two films, and PET-MAD relaxed them, and then, with every mass set to 25 u, melted the middle of the stack at 5000 K, held it at 3200 K for 4.5 ps, cooled it to 1400 K in 9 ps and then to 100 K, and relaxed it. r²SCAN at 500 eV (PAW, Γ point, dipole correction) then relaxed it for up to 12 steps, towards 0.12 eV/Å. Atoms tagged 0 stayed where the potentials put them, and those tagged 2 moved as one body. The undoped stacks' and crystalline oxides' values were calculated beforehand in the DFT code, with the same PAW files. A threshold shift is the vacuum step of a blank, which is the same stack with a layer of HfO₂, less this stack's. In trials with P alone, no chain of bonds joined the silica to the hafnia in 3 of 16 cells. The shift of such a cell is that of two separate faces with the oxide between them, and not of a bonded gate stack.", "check_against_measurements": "This method missed its check: for six elements, differences between mean shifts were 0.32 V off, where 0.25 was allowed and predicting no change gives 0.44. That supports a large change's direction, and not its size. The other quantities are unchecked. No measured shift was compared for Ba. No measured shift was compared for P.", "limits": "There is no silicon channel, gate metal or fixed charge, and the layer was put at the interface by hand. The potentials have no explicit long-range electrostatics. PET-MAD's energies favour large dipoles more than r²SCAN's do, so it probably exaggerates differences between layers. The slab's free faces can set its gap. The melt's height is fixed by an assumed volume for each oxide, which the added thickness mostly repeats.", "note": "This is one small glass. Its step scatters from glass to glass by 0.6 to 1.2 V, depending on the layer, so only the mean of many is a prediction. A state's shares are as the DFT code divides it among the atoms, and another division would give other shares.", "zero_of_the_shifts": "The blank only adds HfO₂ to HfO₂, which should shift nothing, yet its vacuum step lies 0.26 ± 0.05 V from that of the stack with no layer, for an unknown cause. So the zero of these shifts is unsure by about that much, and those from the blank were mostly more negative than the measured ones.", "threshold_shift_of_all_cells_V": {"mean": -0.84, "standard_error": 0.082, "cells": 128, "mean_from_the_stack_with_no_layer": -0.575}, "r2SCAN": {"vacuum_step_hafnia_less_silica_eV": -0.013, "slab_gap_eV": 4.258, "highest_filled_state_shares": {"O": 0.95, "Si": 0.0, "Hf": 0.05, "P": 0.0, "Ba": 0.0}, "lowest_empty_state_shares": {"O": 0.7, "Si": 0.28, "Hf": 0.0, "P": 0.0, "Ba": 0.02}, "threshold_shift_V": -1.614, "largest_force_left_eV_per_angstrom": 0.091, "dopants": {"Ba": {"effective_coordination_number": 6.18, "oxygen_bond_angstrom": 2.731, "share_of_its_oxygens_on_Si": 0.22, "share_of_its_oxygens_on_Hf": 0.57}, "P": {"effective_coordination_number": 3.95, "oxygen_bond_angstrom": 1.54, "share_of_its_oxygens_on_Si": 0.06, "share_of_its_oxygens_on_Hf": 0.62}}, "Si_O_Si_bridges": 48, "oxygens_on_one_Si": 1, "O_O_bonds": 0}, "structure_from_the_learned_potentials": {"cell_angstrom": [10.5, 10.5, 30.0], "elements": "O O O Si O Si Si Si O O O O O O Si O Si Si O O O O O O Si O Si O O Si Si Si O Si O O O Si Si O O O O O O O O Si O O O Si O Si O O O O O O Si O Si O Si O Si O Si O Si O O O O O O O Hf O O O O O O Hf Hf Hf O Hf O Hf O O Hf O O O O O O O O O O Hf O O Hf O O O O Hf O Hf Hf O O O O Hf O Hf O O Hf O O O Hf Hf O O Hf Hf Hf Hf O Hf Hf O O Hf P O Ba O O O Ba O O O O O O O P P O O Ba O P Ba", "tags": "1010001111111110011110001100010101011111001110111010111000000010011100001121121121221222111112221212112112221122111122222121122111112122222122211111111111111111111111", "positions_angstrom": [[5.636, 7.783, 11.395], [4.009, 0.845, 5.737], [0.943, 1.274, 11.913], [4.506, 9.771, 5.852], [3.148, 3.468, 6.204], [2.521, 4.906, 6.8], [3.231, 4.881, 9.73], [9.045, 2.965, 9.229], [5.167, 10.198, 12.333], [9.759, 5.576, 10.947], [9.199, 2.39, 12.462], [10.185, 9.013, 12.256], [1.836, 5.477, 10.266], [8.31, 7.174, 12.27], [5.058, 1.355, 12.456], [4.399, 2.02, 8.097], [7.486, 9.611, 6.043], [3.973, 1.929, 9.699], [3.382, 1.453, 12.539], [2.903, 0.713, 10.081], [7.58, 9.621, 11.899], [7.993, 0.663, 5.902], [10.472, 0.589, 6.286], [8.596, 8.468, 5.629], [6.061, 9.355, 11.333], [7.154, 5.913, 10.284], [9.773, 7.464, 6.185], [3.448, 8.718, 5.14], [9.188, 4.302, 8.314], [2.381, 0.604, 11.623], [3.411, 1.947, 6.799], [8.23, 5.761, 11.482], [0.634, 7.739, 5.295], [0.132, 2.642, 11.714], [2.069, 1.305, 7.457], [2.222, 9.476, 12.065], [1.213, 6.858, 12.336], [8.768, 8.581, 11.603], [0.798, 5.472, 11.486], [7.813, 2.965, 10.299], [2.666, 6.396, 6.092], [0.243, 10.16, 8.682], [8.966, 8.539, 9.985], [3.177, 3.311, 10.026], [0.841, 4.031, 12.262], [9.349, 5.873, 6.112], [5.902, 9.816, 9.792], [1.074, 8.368, 11.684], [1.0, 8.146, 10.085], [8.902, 1.745, 8.18], [5.149, 1.829, 10.798], [9.834, 4.478, 6.826], [4.502, 5.618, 10.425], [7.746, 2.949, 11.94], [10.394, 2.814, 10.118], [1.863, 9.152, 6.981], [10.144, 7.732, 7.762], [6.03, 9.548, 5.27], [9.42, 3.087, 6.02], [0.948, 4.583, 6.974], [9.185, 1.55, 6.58], [3.348, 5.159, 8.158], [5.717, 6.652, 10.208], [7.209, 9.273, 7.606], [2.166, 7.961, 5.866], [6.618, 2.06, 12.678], [10.318, 8.644, 9.075], [7.713, 4.529, 12.401], [1.078, 0.036, 7.342], [4.611, 9.432, 7.449], [5.838, 8.989, 8.404], [5.655, 7.423, 8.792], [0.634, 0.651, 21.184], [3.067, 4.276, 20.936], [1.742, 4.349, 24.807], [3.67, 6.097, 15.161], [8.67, 6.142, 19.48], [4.18, 0.84, 24.857], [9.802, 0.745, 19.566], [7.553, 8.817, 16.854], [1.777, 2.603, 22.85], [8.624, 9.528, 19.53], [1.74, 0.849, 24.804], [6.993, 7.844, 24.808], [3.098, 0.707, 20.348], [5.618, 4.344, 23.334], [0.37, 4.346, 23.332], [8.286, 6.092, 24.432], [0.58, 4.449, 21.237], [6.991, 9.835, 20.666], [0.753, 7.842, 21.109], [1.938, 6.086, 20.668], [0.845, 9.93, 18.817], [4.183, 4.342, 24.858], [5.618, 0.842, 23.335], [9.431, 0.845, 24.86], [5.087, 1.515, 16.69], [1.779, 9.594, 22.85], [8.343, 4.212, 21.07], [9.434, 4.344, 24.857], [2.843, 0.318, 17.428], [0.79, 5.716, 19.016], [9.749, 2.597, 23.042], [5.864, 0.926, 21.28], [0.395, 2.554, 19.483], [8.284, 9.592, 24.433], [9.754, 9.597, 23.044], [4.501, 2.592, 23.044], [5.223, 5.273, 15.84], [3.383, 6.144, 19.22], [7.028, 6.095, 22.848], [9.752, 6.095, 23.038], [3.421, 7.951, 21.035], [7.057, 2.619, 20.744], [4.517, 4.532, 17.432], [9.826, 4.429, 19.614], [8.283, 2.594, 24.434], [4.503, 9.591, 23.042], [7.029, 9.589, 22.851], [6.993, 4.346, 24.804], [1.742, 7.843, 24.801], [4.704, 7.739, 19.386], [1.779, 6.091, 22.845], [2.034, 9.414, 20.778], [3.073, 2.484, 15.448], [4.503, 6.092, 23.041], [0.367, 0.848, 23.334], [5.657, 2.581, 19.256], [5.361, 3.458, 15.002], [3.122, 2.792, 18.899], [4.381, 1.107, 18.717], [2.005, 2.506, 20.656], [9.434, 7.842, 24.854], [8.34, 1.064, 20.879], [0.37, 7.843, 23.329], [5.621, 7.842, 23.334], [3.034, 6.091, 24.43], [3.033, 2.594, 24.433], [4.183, 7.841, 24.858], [7.2, 5.93, 20.749], [3.034, 9.591, 24.432], [7.026, 2.593, 22.851], [6.99, 0.843, 24.804], [4.5, 4.375, 19.454], [6.36, 8.058, 16.294], [5.808, 4.342, 21.189], [3.387, 8.548, 14.64], [6.24, 7.891, 21.01], [1.485, 8.834, 16.608], [9.846, 3.887, 17.394], [7.426, 0.53, 15.173], [8.281, 2.916, 18.91], [7.807, 2.799, 16.333], [4.989, 1.185, 14.265], [5.162, 7.858, 17.274], [5.459, 9.824, 19.253], [2.85, 8.743, 18.774], [5.873, 6.022, 19.277], [2.014, 9.604, 17.789], [4.538, 2.19, 15.396], [6.789, 6.606, 15.897], [5.85, 8.819, 15.064], [9.678, 7.784, 17.945], [9.441, 1.292, 17.503], [8.817, 2.726, 17.426], [1.958, 4.307, 16.883]]}, "structure_after_r2SCAN": {"cell_angstrom": [10.5, 10.5, 30.0], "elements": "O O O Si O Si Si Si O O O O O O Si O Si Si O O O O O O Si O Si O O Si Si Si O Si O O O Si Si O O O O O O O O Si O O O Si O Si O O O O O O Si O Si O Si O Si O Si O Si O O O O O O O Hf O O O O O O Hf Hf Hf O Hf O Hf O O Hf O O O O O O O O O O Hf O O Hf O O O O Hf O Hf Hf O O O O Hf O Hf O O Hf O O O Hf Hf O O Hf Hf Hf Hf O Hf Hf O O Hf P O Ba O O O Ba O O O O O O O P P O O Ba O P Ba", "tags": "1010001111111110011110001100010101011111001110111010111000000010011100001121121121221222111112221212112112221122111122222121122111112122222122211111111111111111111111", "positions_angstrom": [[5.682, 7.839, 11.393], [4.009, 0.845, 5.737], [1.027, 1.299, 11.919], [4.506, 9.771, 5.852], [3.148, 3.468, 6.204], [2.521, 4.906, 6.8], [3.261, 4.908, 9.735], [9.099, 2.965, 9.22], [5.27, 10.277, 12.331], [9.807, 5.603, 10.932], [9.303, 2.462, 12.451], [10.257, 9.039, 12.237], [1.864, 5.517, 10.235], [8.362, 7.214, 12.287], [5.162, 1.439, 12.454], [4.399, 2.02, 8.097], [7.486, 9.611, 6.043], [3.997, 1.963, 9.707], [3.468, 1.424, 12.575], [2.961, 0.732, 10.095], [7.66, 9.681, 11.79], [7.993, 0.663, 5.902], [10.472, 0.589, 6.286], [8.596, 8.468, 5.629], [6.128, 9.41, 11.313], [7.19, 5.962, 10.296], [9.773, 7.464, 6.185], [3.448, 8.718, 5.14], [9.188, 4.302, 8.314], [2.46, 0.606, 11.645], [3.411, 1.947, 6.799], [8.286, 5.817, 11.476], [0.634, 7.739, 5.295], [0.231, 2.668, 11.686], [2.069, 1.305, 7.457], [2.305, 9.485, 12.059], [1.256, 6.867, 12.325], [8.831, 8.612, 11.607], [0.845, 5.504, 11.467], [7.884, 3.022, 10.283], [2.666, 6.396, 6.092], [0.243, 10.16, 8.682], [9.023, 8.49, 9.99], [3.188, 3.338, 10.026], [0.932, 4.058, 12.226], [9.349, 5.873, 6.112], [5.887, 9.848, 9.771], [1.152, 8.384, 11.689], [1.071, 8.174, 10.079], [8.902, 1.745, 8.18], [5.179, 1.923, 10.8], [9.834, 4.478, 6.826], [4.536, 5.637, 10.426], [7.851, 3.011, 11.912], [10.461, 2.805, 10.088], [1.863, 9.152, 6.981], [10.144, 7.732, 7.762], [6.03, 9.548, 5.27], [9.42, 3.087, 6.02], [0.948, 4.583, 6.974], [9.185, 1.55, 6.58], [3.348, 5.159, 8.158], [5.745, 6.684, 10.229], [7.209, 9.273, 7.606], [2.166, 7.961, 5.866], [6.765, 2.059, 12.572], [10.36, 8.632, 9.085], [7.796, 4.578, 12.397], [1.078, 0.036, 7.342], [4.611, 9.432, 7.449], [5.838, 8.989, 8.404], [5.655, 7.423, 8.792], [1.312, 1.511, 20.929], [3.796, 5.141, 20.695], [2.466, 5.197, 24.565], [4.534, 6.589, 14.884], [9.385, 7.009, 19.282], [4.905, 1.688, 24.615], [10.481, 1.62, 19.312], [8.228, 9.466, 16.592], [2.502, 3.45, 22.609], [9.283, 10.416, 19.226], [2.465, 1.697, 24.562], [7.718, 8.692, 24.566], [3.777, 1.547, 20.17], [6.343, 5.191, 23.092], [1.095, 5.194, 23.09], [9.011, 6.94, 24.19], [1.31, 5.266, 20.984], [7.69, 10.674, 20.421], [1.446, 8.687, 20.874], [2.678, 6.936, 20.414], [1.488, 10.751, 18.596], [4.908, 5.19, 24.616], [6.343, 1.689, 23.093], [10.156, 1.693, 24.618], [5.685, 2.16, 16.514], [2.504, 10.442, 22.608], [9.06, 5.064, 20.845], [10.159, 5.192, 24.616], [3.465, 1.176, 17.277], [1.495, 6.569, 18.784], [10.474, 3.445, 22.8], [6.565, 1.764, 21.023], [1.086, 3.409, 19.206], [9.009, 10.44, 24.191], [10.479, 10.445, 22.802], [5.226, 3.44, 22.802], [6.066, 5.687, 15.508], [4.09, 6.946, 18.903], [7.753, 6.942, 22.607], [10.477, 6.942, 22.796], [4.102, 8.743, 20.759], [7.769, 3.468, 20.509], [5.327, 5.204, 17.158], [10.524, 5.289, 19.387], [9.008, 3.442, 24.193], [5.228, 10.439, 22.8], [7.754, 10.436, 22.609], [7.718, 5.194, 24.563], [2.467, 8.691, 24.559], [5.405, 8.558, 19.112], [2.504, 6.939, 22.604], [2.719, 10.247, 20.552], [3.608, 3.197, 15.347], [5.228, 6.94, 22.8], [1.092, 1.696, 23.092], [6.357, 3.386, 19.026], [5.952, 3.813, 14.645], [3.818, 3.635, 18.695], [5.05, 1.914, 18.577], [2.676, 3.384, 20.421], [10.159, 8.69, 24.612], [9.049, 1.916, 20.642], [1.095, 8.691, 23.088], [6.346, 8.689, 23.093], [3.759, 6.939, 24.188], [3.758, 3.441, 24.191], [4.908, 8.689, 24.616], [7.899, 6.779, 20.516], [3.759, 10.438, 24.19], [7.751, 3.44, 22.61], [7.715, 1.691, 24.563], [5.228, 5.203, 19.206], [7.041, 8.687, 16.039], [6.522, 5.185, 20.934], [4.091, 9.093, 14.604], [6.945, 8.732, 20.767], [2.149, 9.67, 16.398], [10.492, 4.784, 17.14], [7.948, 1.291, 15.199], [8.958, 3.805, 18.684], [8.37, 3.773, 16.143], [5.174, 1.508, 14.221], [5.806, 8.688, 16.997], [6.148, 10.632, 19.013], [3.511, 9.56, 18.542], [6.584, 6.863, 19.022], [2.667, 10.442, 17.585], [5.01, 2.72, 15.227], [7.438, 7.201, 15.772], [6.61, 9.373, 14.739], [10.374, 8.613, 17.735], [10.018, 2.193, 17.214], [9.443, 3.649, 17.183], [2.7, 5.186, 16.681]]}, "run_times": ["melt and quench of 2 cells with the learned potential PET-MAD, 64 runs (166 atoms): 2,567 to 7,205 s each on 4 vCPUs (AMD EPYC, Intel Xeon).", "r²SCAN relaxation, 128 runs (166 atoms): 124 to 1,775 s each on 16 vCPUs (AMD EPYC, Intel Xeon).", "HSE06 single point, 4 runs (166 atoms): 391 to 830 s each on 16 vCPUs (AMD EPYC)."]}